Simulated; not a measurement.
{"formula": "Rb2HgCdCl6", "space_group": "I4/m", "property": "spin–orbit splittings at the band edges", "method": {"name": "r²SCAN with spin–orbit coupling", "program": "dft", "known_error": "In our tests on 11 semiconductors with no atom heavier than tellurium, r²SCAN's split-off energies were typically 5% under the measured ones (in Carrier and Wei, arXiv:cond-mat/0403409), while its gaps are usually too narrow, and its spin splittings have had only one test against measurement (Sakano et al., arXiv:1205.3005)."}, "notes": ["The bands, and so the gap, were made self-consistent with spin–orbit coupling, with no atom moved.", "The crystal has an inversion, which with time reversal keeps every level twofold, so no band's spins are split.", "Coordinates of k are in the reciprocal axes of the conventional cell.", "The remaining notes are on the crystal's structure and ground state.", "The gap of a halide in r²SCAN+rVV10 is typically 25 to 35% too narrow, by our tests."], "structure": {"cell": {"a": 7.178, "c": 10.756}, "sites": [["Rb", "4d", 0, 0.5, 0.25], ["Hg", "2a", 0, 0, 0], ["Cd", "2b", 0, 0, 0.5], ["Cl", "4e", 0, 0, 0.2564], ["Cl", "8h", 0.1911, 0.3094, 0]], "relaxed_in": "r²SCAN+rVV10", "starting_structure": "a calculated one from the Alexandria database"}, "values": {"r²SCAN_gap_without_the_coupling_eV": 1.66, "r²SCAN_gap_with_the_coupling_eV": 1.63, "valence_top_at": "near k = (0, 0, 0.83)", "conduction_bottom_at": "Γ", "valence_spin_splitting_meV": 0, "valence_spin_splitting_coefficient_α_eV_Å": 0, "conduction_spin_splitting_meV": 0, "conduction_spin_splitting_coefficient_α_eV_Å": 0}, "ground_state": {"method": "r²SCAN+rVV10", "program": "dft", "energy_above_hull_meV_per_atom": 24, "magnetic_order": "none"}, "notes_on_the_results": {"notes": ["Without the coupling, neither edge is a threefold level that lies clear of the other bands, so no split-off energy is given.", "The remaining notes are on the crystal's structure and ground state.", "The crystal's relaxation began in space group P-1 with 10 atoms in the primitive cell, and ended within 0.03 Å of the higher symmetry of space group I4/m."]}, "run_times": {"this_property": ["r²SCAN single point, 2 runs (10 atoms): 8 s (36 k-points) and 18 s (144 k-points) on 4 vCPUs (Intel Xeon).", "r²SCAN single point with band energies (10 atoms, 36 k-points, bands at 83 k-points): 5 s on 16 vCPUs (AMD EPYC).", "r²SCAN single point with band energies (10 atoms, 36 k-points, bands at 18 k-points): 11 s on 4 vCPUs (Intel Xeon).", "r²SCAN+SOC single point with band energies (10 atoms, 36 k-points, with a search for the band edges over many further k-points): 7 s on 16 vCPUs (Intel Xeon).", "Together these used 5.7 vCPU-minutes."]}}